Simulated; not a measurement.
{"material": "amorphous Sr₀.₇Ti₀.₃O₁.₃ on 3C-SiC", "family": "amorphous insulators on silicon, germanium and other cubic channels", "design": {"channel": "3C-SiC", "host": "Sr", "guest": "Ti", "share": 0.3, "nitrogen": 0}, "what": "one periodic stack of amorphous Sr₀.₇Ti₀.₃O₁.₃ and 3C-SiC(001), with two interfaces", "formula": "Sr25Ti11C60O67Si70", "method": "A stack is periodic, with two abrupt interfaces on 3C-SiC(001), and has no native oxide, interlayer, hydrogen or fixed charge. Both of the channel's faces end in Si. The insulator has just enough extra anions to take the electrons of the faces' cut bonds. The insulator was melted and quenched between the faces by the learned potential PET-MAD, with every mass set to 25 u, under restraints that keep the channel whole, its back bonds free of anions, the anions apart and the film unpolarised. Then r²SCAN relaxed it for up to about eight steps at one k-point, with the channel's inner planes held, and lined up the two sides by the potentials at their atoms. The insulator's edges are medians over 6 cells of the glass alone, which PET-MAD quenched and r²SCAN relaxed. They are from PBE0 with 1/ε∞ of exact exchange, in one snapshot of PET-MAD's zero-point and 300 K vibrations. The channel's edges are HSE06's at r²SCAN's lattice, with the valence edge raised as spin–orbit coupling raises r²SCAN's. The code is our DFT code, but for the channel's lattice and spin–orbit shift and the glass's ε∞, which are VASP's.", "check_against_measurements": {"summary": "This method failed its check, against internal photoemission from one group on 12 channels and photoemission from seven groups on silicon. Between channels, a change in the insulator's conduction edge over the channel's valence edge was 0.68 eV off (root mean square), where 0.5 was allowed and predicting no change gives 0.70. A change of insulator was 0.69 eV off for electrons, against 0.64, and 0.87 for holes, against 0.92. Without silica, both were about twice as far off as predicting no change. Against internal photoemission, the conduction edges of insulators other than silica lay 0.5 eV too low on silicon, on average, and 0.5 eV too high on germanium. Barriers for holes were 0.7 eV too high on average, and Al₂O₃'s and HfO₂'s on silicon 0.9 to 2.3 eV too high. Nine of the alloy channels weren't compared, SiGe among them. The channel's gap, which the barrier for electrons subtracts, is unchecked, as are the density, the permittivity and the bonds.", "properties": {}}, "caveats": ["The potential feels no long-range field, and it sets where the ions near the interface end up, and so the interface's dipole. Melting eight pairs again in r²SCAN moved their mean barriers by up to 0.7 eV, and the standard errors leave that out.", "A stack has a gap if r²SCAN gives it over 0.3 eV at its one k-point. The others are averaged in, and the mean is unsound if they are the majority.", "By our own rule, a cell is partly crystallised if its cations' strongest Bragg peak is over half a perfect crystal's. Glassy ones have 0.15 to 0.4 of it, and some lie between.", "The hybrid's gaps of these glasses can miss those of real films by about 2 eV either way. Silica's is 9.9 eV against a measured 8.9 (Afanas'ev and Stesmans, 2000)."], "this_stack": {"electron_barrier_ev": 2.453, "hole_barrier_ev": 0.782, "r2scan_gap_at_one_k_point_ev": 1.863}, "mean_of_all_stacks": {"electron_barrier_ev": 2.856, "hole_barrier_ev": 0.379, "percent_with_a_gap": 100.0}, "partly_crystallised": false, "strongest_bragg_peak_of_the_cations": 0.21, "mean_atom_of_the_channel_faces": {"bonds_to_insulator_anions": 2.0, "bonds_to_insulator_cations": 0.0, "bonds_along_the_face": 0.0, "share_with_under_four_bonds": 0.0}, "largest_force_left_ev_angstrom": 0.473, "quench_ps": 14.4, "structure_from_learned_potential": {"lattice_angstrom": [[8.708, 4.354, 0.0], [-4.354, 8.708, 0.0], [0.0, 0.0, 33.483]], "sites_fractional": [["Si", 0.9934, 0.004, 0.3902], ["Si", 0.2827, 0.0971, 0.3843], ["Si", 0.2084, 0.4062, 0.3853], ["Si", 0.4876, 0.496, 0.3861], ["Si", 0.4141, 0.8062, 0.3853], ["Si", 0.7008, 0.9003, 0.3883], ["Si", 0.5676, 0.1953, 0.3935], ["Si", 0.929, 0.2993, 0.3982], ["Si", 0.7673, 0.6039, 0.3989], ["Si", 0.1266, 0.7143, 0.3933], ["C", 0.2463, 0.2522, 0.3548], ["C", 0.3495, 0.9509, 0.3548], ["C", 0.4504, 0.6505, 0.3554], ["C", 0.542, 0.3446, 0.3574], ["C", 0.6451, 0.0542, 0.3596], ["C", 0.7477, 0.7466, 0.3589], ["C", 0.8483, 0.4518, 0.3661], ["C", 0.951, 0.1547, 0.3585], ["C", 0.0511, 0.8512, 0.3595], ["C", 0.155, 0.5606, 0.3579], ["Si", 0.0953, 0.2004, 0.3239], ["Si", 0.1973, 0.8989, 0.3241], ["Si", 0.3, 0.6025, 0.3236], ["Si", 0.3986, 0.2988, 0.3233], ["Si", 0.5012, 0.002, 0.3241], ["Si", 0.6026, 0.6992, 0.3242], ["Si", 0.7013, 0.398, 0.3278], ["Si", 0.7989, 0.1043, 0.3264], ["Si", 0.9006, 0.7971, 0.3263], ["Si", 0.9968, 0.504, 0.328], ["C", 0.15, 0.05, 0.2926], ["C", 0.45, 0.15, 0.2926], ["C", 0.35, 0.45, 0.2926], ["C", 0.65, 0.55, 0.2926], ["C", 0.55, 0.85, 0.2926], ["C", 0.85, 0.95, 0.2926], ["C", 0.75, 0.25, 0.2926], ["C", 0.05, 0.35, 0.2926], ["C", 0.95, 0.65, 0.2926], ["C", 0.25, 0.75, 0.2926], ["Si", 0.0, 0.0, 0.2601], ["Si", 0.3, 0.1, 0.2601], ["Si", 0.2, 0.4, 0.2601], ["Si", 0.5, 0.5, 0.2601], ["Si", 0.4, 0.8, 0.2601], ["Si", 0.7, 0.9, 0.2601], ["Si", 0.6, 0.2, 0.2601], ["Si", 0.9, 0.3, 0.2601], ["Si", 0.8, 0.6, 0.2601], ["Si", 0.1, 0.7, 0.2601], ["C", 0.25, 0.25, 0.2276], ["C", 0.35, 0.95, 0.2276], ["C", 0.45, 0.65, 0.2276], ["C", 0.55, 0.35, 0.2276], ["C", 0.65, 0.05, 0.2276], ["C", 0.75, 0.75, 0.2276], ["C", 0.85, 0.45, 0.2276], ["C", 0.95, 0.15, 0.2276], ["C", 0.05, 0.85, 0.2276], ["C", 0.15, 0.55, 0.2276], ["Si", 0.1, 0.2, 0.1951], ["Si", 0.2, 0.9, 0.1951], ["Si", 0.3, 0.6, 0.1951], ["Si", 0.4, 0.3, 0.1951], ["Si", 0.5, 1.0, 0.1951], ["Si", 0.6, 0.7, 0.1951], ["Si", 0.7, 0.4, 0.1951], ["Si", 0.8, 0.1, 0.1951], ["Si", 0.9, 0.8, 0.1951], ["Si", 1.0, 0.5, 0.1951], ["C", 0.15, 0.05, 0.1626], ["C", 0.45, 0.15, 0.1626], ["C", 0.35, 0.45, 0.1626], ["C", 0.65, 0.55, 0.1626], ["C", 0.55, 0.85, 0.1626], ["C", 0.85, 0.95, 0.1626], ["C", 0.75, 0.25, 0.1626], ["C", 0.05, 0.35, 0.1626], ["C", 0.95, 0.65, 0.1626], ["C", 0.25, 0.75, 0.1626], ["Si", 0.0, 0.0, 0.13], ["Si", 0.3, 0.1, 0.13], ["Si", 0.2, 0.4, 0.13], ["Si", 0.5, 0.5, 0.13], ["Si", 0.4, 0.8, 0.13], ["Si", 0.7, 0.9, 0.13], ["Si", 0.6, 0.2, 0.13], ["Si", 0.9, 0.3, 0.13], ["Si", 0.8, 0.6, 0.13], ["Si", 0.1, 0.7, 0.13], ["C", 0.25, 0.25, 0.0975], ["C", 0.35, 0.95, 0.0975], ["C", 0.45, 0.65, 0.0975], ["C", 0.55, 0.35, 0.0975], ["C", 0.65, 0.05, 0.0975], ["C", 0.75, 0.75, 0.0975], ["C", 0.85, 0.45, 0.0975], ["C", 0.95, 0.15, 0.0975], ["C", 0.05, 0.85, 0.0975], ["C", 0.15, 0.55, 0.0975], ["Si", 0.0944, 0.2, 0.0643], ["Si", 0.2001, 0.9007, 0.0657], ["Si", 0.3046, 0.6011, 0.0644], ["Si", 0.4015, 0.3017, 0.0658], ["Si", 0.4984, 0.9983, 0.0652], ["Si", 0.594, 0.7, 0.064], ["Si", 0.7005, 0.3994, 0.065], ["Si", 0.8048, 0.1012, 0.0637], ["Si", 0.9008, 0.8027, 0.0658], ["Si", 0.9983, 0.4984, 0.0657], ["C", 0.147, 0.0492, 0.0333], ["C", 0.451, 0.151, 0.0346], ["C", 0.3552, 0.4504, 0.0312], ["C", 0.6457, 0.5489, 0.0323], ["C", 0.5423, 0.8488, 0.0292], ["C", 0.8544, 0.9491, 0.0304], ["C", 0.7553, 0.2518, 0.0306], ["C", 0.0423, 0.3513, 0.0301], ["C", 0.9498, 0.6507, 0.0348], ["C", 0.2526, 0.7522, 0.0325], ["Si", 0.0135, 0.9781, 0.9965], ["Si", 0.2945, 0.1181, 0.0044], ["Si", 0.1996, 0.3997, 0.0026], ["Si", 0.5122, 0.4734, 0.996], ["Si", 0.3792, 0.8263, 0.9942], ["Si", 0.6988, 0.9012, 0.0009], ["Si", 0.6041, 0.1861, 0.0024], ["Si", 0.8853, 0.3307, 0.9934], ["Si", 0.7946, 0.6172, 0.0047], ["Si", 0.1042, 0.687, 0.0041], ["O", 0.1523, 0.5452, 0.9783], ["Sr", 0.4361, 0.2858, 0.4817], ["O", 0.7225, 0.1016, 0.8128], ["O", 0.625, 0.4449, 0.7813], ["O", 0.9946, 0.6564, 0.5159], ["O", 0.2509, 0.2588, 0.9788], ["Sr", 0.8198, 0.5649, 0.6757], ["Sr", 0.4681, 0.2164, 0.6618], ["O", 0.2097, 0.2999, 0.5076], ["O", 0.1236, 0.3835, 0.8984], ["O", 0.4947, 0.0593, 0.5011], ["O", 0.2283, 0.7549, 0.8513], ["O", 0.1538, 0.7892, 0.7762], ["O", 0.8807, 0.6751, 0.7438], ["O", 0.7684, 0.8358, 0.5088], ["Ti", 0.9892, 0.824, 0.747], ["O", 0.9762, 0.1825, 0.8559], ["Ti", 0.9013, 0.1222, 0.8063], ["O", 0.8958, 0.9486, 0.7768], ["Sr", 0.7821, 0.8234, 0.5868], ["O", 0.2816, 0.7668, 0.4129], ["Sr", 0.1364, 0.3039, 0.7442], ["O", 0.4042, 0.6304, 0.7809], ["O", 0.3482, 0.7607, 0.9515], ["O", 0.0272, 0.0567, 0.956], ["O", 0.3904, 0.2653, 0.7334], ["O", 0.8022, 0.2567, 0.5402], ["Sr", 0.2378, 0.2789, 0.8426], ["O", 0.6131, 0.9942, 0.6327], ["O", 0.7474, 0.7542, 0.9765], ["O", 0.8376, 0.49, 0.976], ["Ti", 0.5385, 0.8753, 0.6699], ["Sr", 0.1756, 0.6676, 0.6643], ["O", 0.8898, 0.2696, 0.949], ["O", 0.9641, 0.7067, 0.6297], ["Ti", 0.3167, 0.7696, 0.5567], ["O", 0.8901, 0.2235, 0.4377], ["Sr", 0.0447, 0.1546, 0.54], ["O", 0.7496, 0.5109, 0.5895], ["O", 0.3198, 0.7202, 0.504], ["O", 0.8477, 0.4408, 0.8752], ["Sr", 0.1058, 0.958, 0.6302], ["Sr", 0.6892, 0.5824, 0.9084], ["O", 0.5612, 0.9667, 0.7174], ["Ti", 0.9558, 0.312, 0.8969], ["Sr", 0.1903, 0.9295, 0.9179], ["O", 0.424, 0.4705, 0.8545], ["Sr", 0.2946, 0.5648, 0.9114], ["O", 0.5027, 0.5529, 0.9548], ["O", 0.6504, 0.0445, 0.9775], ["O", 0.0158, 0.9414, 0.4857], ["O", 0.553, 0.8518, 0.4125], ["Sr", 0.8661, 0.5011, 0.8027], ["O", 0.1469, 0.0481, 0.4116], ["O", 0.5658, 0.4648, 0.5198], ["Sr", 0.6433, 0.8776, 0.7881], ["O", 0.6596, 0.351, 0.6845], ["Ti", 0.2471, 0.9526, 0.8193], ["O", 0.2481, 0.9466, 0.562], ["O", 0.2468, 0.6456, 0.5917], ["Ti", 0.2322, 0.6509, 0.8052], ["Ti", 0.9244, 0.7797, 0.4819], ["O", 0.6299, 0.2432, 0.4341], ["O", 0.1513, 0.0878, 0.7904], ["O", 0.7983, 0.675, 0.4414], ["O", 0.1373, 0.494, 0.8004], ["O", 0.3519, 0.875, 0.6646], ["O", 0.9159, 0.023, 0.5943], ["Sr", 0.5798, 0.6936, 0.4896], ["O", 0.3416, 0.9879, 0.9774], ["O", 0.0678, 0.8773, 0.7017], ["O", 0.3473, 0.4505, 0.4128], ["O", 0.4998, 0.7777, 0.5686], ["O", 0.5613, 0.2865, 0.5913], ["Sr", 0.6393, 0.2172, 0.7511], ["O", 0.9028, 0.2671, 0.7729], ["Sr", 0.4803, 0.0487, 0.5688], ["Ti", 0.156, 0.3366, 0.6505], ["O", 0.0556, 0.4404, 0.6852], ["O", 0.4017, 0.943, 0.7936], ["O", 0.3229, 0.4347, 0.6528], ["O", 0.2799, 0.0483, 0.8633], ["O", 0.6122, 0.5442, 0.4145], ["Sr", 0.2668, 0.9539, 0.478], ["O", 0.4116, 0.1392, 0.4124], ["O", 0.0508, 0.6867, 0.4341], ["O", 0.0531, 0.311, 0.6061], ["O", 0.5575, 0.3202, 0.9772], ["Sr", 0.1633, 0.522, 0.4804], ["O", 0.0803, 0.3705, 0.4137], ["O", 0.0554, 0.8176, 0.9774], ["O", 0.5918, 0.6916, 0.668], ["Sr", 0.299, 0.0055, 0.7278], ["Ti", 0.5296, 0.5468, 0.8161], ["Sr", 0.4834, 0.4948, 0.7176], ["O", 0.6557, 0.6644, 0.8362], ["Sr", 0.7494, 0.0893, 0.4818], ["O", 0.1921, 0.17, 0.6719], ["Ti", 0.6751, 0.3812, 0.5558], ["Sr", 0.4903, 0.5547, 0.6088], ["O", 0.8448, 0.9495, 0.4128], ["Sr", 0.8008, 0.206, 0.6224], ["Sr", 0.0055, 0.5408, 0.5779]]}, "structure_after_r2scan": {"lattice_angstrom": [[8.708, 4.354, 0.0], [-4.354, 8.708, 0.0], [0.0, 0.0, 33.483]], "sites_fractional": [["Si", 0.996, 0.0029, 0.3899], ["Si", 0.2838, 0.0956, 0.3853], ["Si", 0.2092, 0.404, 0.3849], ["Si", 0.4883, 0.496, 0.3866], ["Si", 0.4165, 0.8053, 0.385], ["Si", 0.7017, 0.8995, 0.3878], ["Si", 0.5676, 0.197, 0.395], ["Si", 0.929, 0.297, 0.3974], ["Si", 0.7711, 0.5994, 0.3985], ["Si", 0.1291, 0.7124, 0.3935], ["C", 0.2474, 0.2501, 0.3549], ["C", 0.3505, 0.9506, 0.355], ["C", 0.4516, 0.6496, 0.3553], ["C", 0.5426, 0.3446, 0.3579], ["C", 0.6462, 0.0552, 0.3599], ["C", 0.7493, 0.7451, 0.359], ["C", 0.8491, 0.45, 0.3656], ["C", 0.9522, 0.1533, 0.3581], ["C", 0.0524, 0.8492, 0.3596], ["C", 0.1557, 0.5593, 0.3579], ["Si", 0.0964, 0.2001, 0.324], ["Si", 0.1985, 0.8987, 0.3245], ["Si", 0.3006, 0.6025, 0.3237], ["Si", 0.3994, 0.2982, 0.3237], ["Si", 0.5017, 0.0028, 0.3245], ["Si", 0.6033, 0.6987, 0.3244], ["Si", 0.7011, 0.3976, 0.328], ["Si", 0.7992, 0.1041, 0.3265], ["Si", 0.9013, 0.7967, 0.3265], ["Si", 0.9974, 0.5031, 0.3279], ["C", 0.15, 0.05, 0.2926], ["C", 0.45, 0.15, 0.2926], ["C", 0.35, 0.45, 0.2926], ["C", 0.65, 0.55, 0.2926], ["C", 0.55, 0.85, 0.2926], ["C", 0.85, 0.95, 0.2926], ["C", 0.75, 0.25, 0.2926], ["C", 0.05, 0.35, 0.2926], ["C", 0.95, 0.65, 0.2926], ["C", 0.25, 0.75, 0.2926], ["Si", 0.0, 0.0, 0.2601], ["Si", 0.3, 0.1, 0.2601], ["Si", 0.2, 0.4, 0.2601], ["Si", 0.5, 0.5, 0.2601], ["Si", 0.4, 0.8, 0.2601], ["Si", 0.7, 0.9, 0.2601], ["Si", 0.6, 0.2, 0.2601], ["Si", 0.9, 0.3, 0.2601], ["Si", 0.8, 0.6, 0.2601], ["Si", 0.1, 0.7, 0.2601], ["C", 0.25, 0.25, 0.2276], ["C", 0.35, 0.95, 0.2276], ["C", 0.45, 0.65, 0.2276], ["C", 0.55, 0.35, 0.2276], ["C", 0.65, 0.05, 0.2276], ["C", 0.75, 0.75, 0.2276], ["C", 0.85, 0.45, 0.2276], ["C", 0.95, 0.15, 0.2276], ["C", 0.05, 0.85, 0.2276], ["C", 0.15, 0.55, 0.2276], ["Si", 0.1, 0.2, 0.1951], ["Si", 0.2, 0.9, 0.1951], ["Si", 0.3, 0.6, 0.1951], ["Si", 0.4, 0.3, 0.1951], ["Si", 0.5, 1.0, 0.1951], ["Si", 0.6, 0.7, 0.1951], ["Si", 0.7, 0.4, 0.1951], ["Si", 0.8, 0.1, 0.1951], ["Si", 0.9, 0.8, 0.1951], ["Si", 1.0, 0.5, 0.1951], ["C", 0.15, 0.05, 0.1626], ["C", 0.45, 0.15, 0.1626], ["C", 0.35, 0.45, 0.1626], ["C", 0.65, 0.55, 0.1626], ["C", 0.55, 0.85, 0.1626], ["C", 0.85, 0.95, 0.1626], ["C", 0.75, 0.25, 0.1626], ["C", 0.05, 0.35, 0.1626], ["C", 0.95, 0.65, 0.1626], ["C", 0.25, 0.75, 0.1626], ["Si", 0.0, 0.0, 0.13], ["Si", 0.3, 0.1, 0.13], ["Si", 0.2, 0.4, 0.13], ["Si", 0.5, 0.5, 0.13], ["Si", 0.4, 0.8, 0.13], ["Si", 0.7, 0.9, 0.13], ["Si", 0.6, 0.2, 0.13], ["Si", 0.9, 0.3, 0.13], ["Si", 0.8, 0.6, 0.13], ["Si", 0.1, 0.7, 0.13], ["C", 0.25, 0.25, 0.0975], ["C", 0.35, 0.95, 0.0975], ["C", 0.45, 0.65, 0.0975], ["C", 0.55, 0.35, 0.0975], ["C", 0.65, 0.05, 0.0975], ["C", 0.75, 0.75, 0.0975], ["C", 0.85, 0.45, 0.0975], ["C", 0.95, 0.15, 0.0975], ["C", 0.05, 0.85, 0.0975], ["C", 0.15, 0.55, 0.0975], ["Si", 0.0949, 0.1999, 0.0642], ["Si", 0.1996, 0.9006, 0.0653], ["Si", 0.3044, 0.6014, 0.0642], ["Si", 0.4018, 0.3017, 0.0654], ["Si", 0.4982, 0.9978, 0.0648], ["Si", 0.5941, 0.7003, 0.0639], ["Si", 0.7003, 0.4002, 0.0651], ["Si", 0.8046, 0.1014, 0.0638], ["Si", 0.9015, 0.8033, 0.0652], ["Si", 0.9982, 0.4995, 0.0655], ["C", 0.1469, 0.0495, 0.0327], ["C", 0.4515, 0.1508, 0.0342], ["C", 0.3558, 0.4512, 0.0309], ["C", 0.6468, 0.5495, 0.0327], ["C", 0.5416, 0.8486, 0.0292], ["C", 0.8551, 0.9516, 0.0301], ["C", 0.7542, 0.2524, 0.0316], ["C", 0.0427, 0.3515, 0.0306], ["C", 0.9504, 0.6512, 0.0344], ["C", 0.2513, 0.7518, 0.0326], ["Si", 0.0138, 0.9817, 0.9954], ["Si", 0.2961, 0.1154, 0.004], ["Si", 0.1994, 0.3996, 0.0026], ["Si", 0.5149, 0.4761, 0.9963], ["Si", 0.3774, 0.8223, 0.9939], ["Si", 0.6987, 0.9014, 0.001], ["Si", 0.6052, 0.1868, 0.0025], ["Si", 0.8853, 0.3294, 0.9953], ["Si", 0.7945, 0.6183, 0.0043], ["Si", 0.1042, 0.688, 0.0032], ["O", 0.1513, 0.5439, 0.9779], ["Sr", 0.4362, 0.2645, 0.4897], ["O", 0.7807, 0.0278, 0.8171], ["O", 0.6732, 0.367, 0.7856], ["O", 0.9994, 0.6345, 0.5198], ["O", 0.2517, 0.2576, 0.9797], ["Sr", 0.8734, 0.4919, 0.6733], ["Sr", 0.5151, 0.1425, 0.6643], ["O", 0.203, 0.3088, 0.5185], ["O", 0.1531, 0.3304, 0.903], ["O", 0.4994, 0.038, 0.5009], ["O", 0.2706, 0.7088, 0.8483], ["O", 0.2095, 0.7098, 0.7674], ["O", 0.9179, 0.6158, 0.7457], ["O", 0.7824, 0.8202, 0.5087], ["Ti", 0.0357, 0.7581, 0.7464], ["O", 0.0337, 0.0986, 0.8648], ["Ti", 0.9583, 0.0516, 0.8128], ["O", 0.9649, 0.884, 0.7812], ["Sr", 0.858, 0.7549, 0.5848], ["O", 0.2849, 0.7648, 0.4125], ["Sr", 0.1987, 0.2336, 0.7495], ["O", 0.4593, 0.5615, 0.7833], ["O", 0.3392, 0.7511, 0.9523], ["O", 0.0301, 0.0597, 0.9539], ["O", 0.4499, 0.1913, 0.736], ["O", 0.833, 0.1827, 0.5405], ["Sr", 0.2902, 0.228, 0.8513], ["O", 0.6645, 0.9214, 0.6352], ["O", 0.7495, 0.7567, 0.9779], ["O", 0.8389, 0.4878, 0.9769], ["Ti", 0.5921, 0.8026, 0.6724], ["Sr", 0.2243, 0.6038, 0.6657], ["O", 0.8834, 0.2644, 0.9517], ["O", 0.0204, 0.6275, 0.6284], ["Ti", 0.3659, 0.7087, 0.5575], ["O", 0.8888, 0.2209, 0.4367], ["Sr", 0.0721, 0.1036, 0.543], ["O", 0.8053, 0.4261, 0.5949], ["O", 0.3547, 0.6661, 0.5038], ["O", 0.8863, 0.3533, 0.8743], ["Sr", 0.1694, 0.9052, 0.6324], ["Sr", 0.7037, 0.4773, 0.9093], ["O", 0.6192, 0.8898, 0.7203], ["Ti", 0.9927, 0.2422, 0.9031], ["Sr", 0.1871, 0.9201, 0.9168], ["O", 0.4824, 0.4166, 0.8624], ["Sr", 0.3149, 0.547, 0.9112], ["O", 0.5136, 0.5539, 0.9546], ["O", 0.6513, 0.0455, 0.9779], ["O", 0.0451, 0.9143, 0.4899], ["O", 0.5554, 0.8514, 0.4118], ["Sr", 0.9157, 0.433, 0.805], ["O", 0.1472, 0.0461, 0.4118], ["O", 0.6028, 0.406, 0.5286], ["Sr", 0.7078, 0.8016, 0.79], ["O", 0.7166, 0.2713, 0.6879], ["Ti", 0.3231, 0.9003, 0.827], ["O", 0.309, 0.8861, 0.5645], ["O", 0.2997, 0.5855, 0.593], ["Ti", 0.2836, 0.5948, 0.8035], ["Ti", 0.9408, 0.762, 0.484], ["O", 0.6258, 0.2437, 0.4365], ["O", 0.2236, 0.0257, 0.7973], ["O", 0.8129, 0.6566, 0.4418], ["O", 0.195, 0.434, 0.8053], ["O", 0.4047, 0.8086, 0.6684], ["O", 0.9729, 0.9609, 0.5976], ["Sr", 0.62, 0.6302, 0.4937], ["O", 0.3402, 0.9839, 0.9769], ["O", 0.1011, 0.8148, 0.7], ["O", 0.3471, 0.4492, 0.4126], ["O", 0.5507, 0.7084, 0.5658], ["O", 0.6083, 0.2107, 0.5958], ["Sr", 0.6934, 0.1415, 0.7545], ["O", 0.9661, 0.1977, 0.78], ["Sr", 0.556, 0.9739, 0.5657], ["Ti", 0.2055, 0.2727, 0.656], ["O", 0.1127, 0.3766, 0.692], ["O", 0.471, 0.8745, 0.7983], ["O", 0.3738, 0.3668, 0.655], ["O", 0.3541, 0.999, 0.8703], ["O", 0.6145, 0.5437, 0.4146], ["Sr", 0.2983, 0.9021, 0.4803], ["O", 0.4125, 0.1387, 0.4131], ["O", 0.0614, 0.6843, 0.4357], ["O", 0.0967, 0.248, 0.6129], ["O", 0.5611, 0.3214, 0.9767], ["Sr", 0.165, 0.5026, 0.4782], ["O", 0.0812, 0.3667, 0.4134], ["O", 0.055, 0.8211, 0.9771], ["O", 0.6403, 0.617, 0.6695], ["Sr", 0.3591, 0.9309, 0.7333], ["Ti", 0.5807, 0.4767, 0.8191], ["Sr", 0.5435, 0.4223, 0.7197], ["O", 0.7114, 0.5903, 0.837], ["Sr", 0.755, 0.0732, 0.478], ["O", 0.2442, 0.1055, 0.677], ["Ti", 0.7178, 0.3094, 0.561], ["Sr", 0.5347, 0.4902, 0.6092], ["O", 0.8474, 0.9466, 0.4123], ["Sr", 0.8469, 0.1337, 0.6296], ["Sr", 0.0724, 0.4637, 0.5744]]}, "definitions": "The barrier for holes is the channel's valence edge less the insulator's, and that for electrons is the insulator's conduction edge less the channel's. By our own rule, the glass's valence edge passes over one filled level for every 20 anions, which in oxides usually puts it 0.2 to 0.7 eV under the highest, and with nitrogen can put it further. Its conduction edge passes over up to as many empty levels that are spread over fewer than ten atoms.", "run_times": ["r²SCAN and HSE06 on the channel's crystal in our DFT code (8 atoms): 9 s on 16 vCPUs (AMD EPYC).", "melt, quench and vibrations of the glass with PET-MAD, 6 runs (101 atoms): 1,499 to 1,997 s each on 4 vCPUs (AMD EPYC).", "r²SCAN relaxation of the glass in our DFT code, 6 runs (101 atoms): 167 to 757 s each on 16 vCPUs (AMD EPYC, Intel Xeon).", "levels of the glass in our DFT code, once with HSE06 and twice with dielectric-dependent PBE0, 6 runs (101 atoms): 287 to 1,269 s each on 16 vCPUs (AMD EPYC, Intel Xeon).", "melt and quench of the insulator on the channel with PET-MAD, 10 runs (233 atoms): 551 to 1,121 s each on 16 vCPUs (AMD EPYC, Intel Xeon).", "r²SCAN relaxation of the stack in our DFT code, 10 runs (233 atoms): 143 to 611 s each on 16 vCPUs (AMD EPYC, Intel Xeon)."]}